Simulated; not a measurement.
{"formula": "Ca2AgZn4Si3", "space_group": "P-4m2", "property": "electric field gradients and quadrupole couplings", "method": {"name": "r²SCAN", "program": "dft", "known_error": "In our tests on 74 crystals, 83 quadrupole couplings of various elements lay typically 10% from the measured ones, and within 25% four times in five, though small ones can be far off."}, "notes": ["The gradients are for atoms at rest. Vzz is the tensor's principal value of largest size. A coupling is the size of eQVzz/h, for the isotope's tabulated quadrupole moment Q (Stone, IAEA, INDC(NDS)-0833, 2021). A site's number counts its element's sites in the structure's order."], "caution": "Some of these results are doubtful; see the notes after them.", "structure": {"cell": {"a": 4.116, "c": 10.732}, "sites": [["Ca", "2g", 0, 0.5, 0.256], ["Ag", "1a", 0, 0, 0], ["Zn", "1c", 0.5, 0.5, 0.5], ["Zn", "1d", 0, 0, 0.5], ["Zn", "2g", 0, 0.5, 0.8579], ["Si", "1b", 0.5, 0.5, 0], ["Si", "2g", 0, 0.5, 0.6355]], "relaxed_in": "r²SCAN", "starting_structure": "a calculated one from the Alexandria database"}, "values": {"sites": {"Ca": {"Vzz_1e21_V_per_m2": -1.21, "asymmetry": 0.95, "isotope": "43Ca", "quadrupole_coupling_size_MHz": 1.19, "highest_NQR_line_MHz": 0.23}, "Ag": {"Vzz_1e21_V_per_m2": -3.49, "asymmetry": 0.0}, "Zn1": {"Vzz_1e21_V_per_m2": -2.35, "asymmetry": 0.0, "Vzz_axis": "along c", "isotope": "67Zn", "quadrupole_coupling_size_MHz": 6.93, "highest_NQR_line_MHz": 2.08}, "Zn2": {"Vzz_1e21_V_per_m2": -2.63, "asymmetry": 0.0, "Vzz_axis": "along c", "isotope": "67Zn", "quadrupole_coupling_size_MHz": 7.77, "highest_NQR_line_MHz": 2.33}, "Zn3": {"Vzz_1e21_V_per_m2": -2.96, "asymmetry": 0.3, "Vzz_axis": "along c (towards a neighbouring Si)", "isotope": "67Zn", "quadrupole_coupling_size_MHz": 8.74, "highest_NQR_line_MHz": 2.58}, "Si1": {"Vzz_1e21_V_per_m2": -2.58, "asymmetry": 0.0}, "Si2": {"Vzz_1e21_V_per_m2": 0.22, "asymmetry": 0.59}}}, "ground_state": {"method": "r²SCAN", "program": "dft", "energy_above_hull_meV_per_atom": 38, "magnetic_order": "none"}, "notes_on_the_results": {"notes": ["At Ca, Ag, Si1 and Si2, a coarser mesh of k-points may change the gradient by up to a quarter, or by 0.04 × 10²¹ V/m² where it is small.", "Where the asymmetry is near 1, Vzz's sign and axis say little."]}, "run_times": {"this_property": ["r²SCAN single point with electric field gradients (10 atoms, 2,250 k-points): 22 s on 16 vCPUs (AMD EPYC).", "r²SCAN single point with electric field gradients (10 atoms, 968 k-points): 35 s on 4 vCPUs (AMD EPYC).", "Together these used 8.2 vCPU-minutes."]}}